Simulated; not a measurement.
{"material": "amorphous P₀.₉Ga₀.₁O₂.₄ on Ge", "family": "amorphous insulators on silicon, germanium and other cubic channels", "design": {"channel": "Ge", "host": "P", "guest": "Ga", "share": 0.1, "nitrogen": 0}, "what": "one periodic stack of amorphous P₀.₉Ga₀.₁O₂.₄ and Ge(001), with two interfaces", "formula": "Ga4Ge88O112P36", "method": "A stack is periodic, with two abrupt interfaces on Ge(001), and has no native oxide, interlayer, hydrogen or fixed charge. The insulator has just enough extra anions to take the electrons of the faces' cut bonds. The insulator was melted and quenched between the faces by the learned potential PET-MAD, with every mass set to 25 u, under restraints that keep the channel whole, its back bonds free of anions, the anions apart and the film unpolarised. Then r²SCAN relaxed it for up to about eight steps at one k-point, with the channel's inner planes held, and lined up the two sides by the potentials at their atoms. The insulator's edges are medians over 6 cells of the glass alone, which PET-MAD quenched and r²SCAN relaxed. They are from PBE0 with 1/ε∞ of exact exchange, in one snapshot of PET-MAD's zero-point and 300 K vibrations. The channel's edges are HSE06's at r²SCAN's lattice, with the valence edge raised as spin–orbit coupling raises r²SCAN's. The code is our DFT code, but for the channel's lattice and spin–orbit shift and the glass's ε∞, which are VASP's.", "check_against_measurements": {"summary": "This method failed its check, against internal photoemission from one group on 12 channels and photoemission from seven groups on silicon. Between channels, a change in the insulator's conduction edge over the channel's valence edge was 0.68 eV off (root mean square), where 0.5 was allowed and predicting no change gives 0.70. A change of insulator was 0.69 eV off for electrons, against 0.64, and 0.87 for holes, against 0.92. Without silica, both were about twice as far off as predicting no change. Against internal photoemission, the conduction edges of insulators other than silica lay 0.5 eV too low on silicon, on average, and 0.5 eV too high on germanium. Barriers for holes were 0.7 eV too high on average, and Al₂O₃'s and HfO₂'s on silicon 0.9 to 2.3 eV too high. Nine of the alloy channels weren't compared, SiGe among them. The channel's gap, which the barrier for electrons subtracts, is unchecked, as are the density, the permittivity and the bonds.", "properties": {}}, "caveats": ["The potential feels no long-range field, and it sets where the ions near the interface end up, and so the interface's dipole. Melting eight pairs again in r²SCAN moved their mean barriers by up to 0.7 eV, and the standard errors leave that out.", "A stack has a gap if r²SCAN gives it over 0.3 eV at its one k-point. The others are averaged in, and the mean is unsound if they are the majority.", "By our own rule, a cell is partly crystallised if its cations' strongest Bragg peak is over half a perfect crystal's. Glassy ones have 0.15 to 0.4 of it, and some lie between.", "The hybrid's gaps of these glasses can miss those of real films by about 2 eV either way. Silica's is 9.9 eV against a measured 8.9 (Afanas'ev and Stesmans, 2000)."], "this_stack": {"electron_barrier_ev": 3.87, "hole_barrier_ev": 4.395, "r2scan_gap_at_one_k_point_ev": 0.847}, "mean_of_all_stacks": {"electron_barrier_ev": null, "hole_barrier_ev": null, "percent_with_a_gap": 30.0}, "partly_crystallised": false, "strongest_bragg_peak_of_the_cations": 0.199, "mean_atom_of_the_channel_faces": {"bonds_to_insulator_anions": 2.312, "bonds_to_insulator_cations": 0.0, "bonds_along_the_face": 0.0, "share_with_under_four_bonds": 0.0}, "largest_force_left_ev_angstrom": 0.115, "quench_ps": 14.1, "structure_from_learned_potential": {"lattice_angstrom": [[11.361, 0.0, 0.0], [0.0, 11.361, 0.0], [0.0, 0.0, 37.617]], "sites_fractional": [["Ge", 0.0347, 0.0199, 0.3728], ["Ge", 0.1822, 0.252, 0.3958], ["Ge", 0.0352, 0.5376, 0.3779], ["Ge", 0.2328, 0.7378, 0.3777], ["Ge", 0.5085, 0.0371, 0.3694], ["Ge", 0.7525, 0.1925, 0.3993], ["Ge", 0.5003, 0.4893, 0.369], ["Ge", 0.76, 0.7567, 0.3735], ["Ge", 0.1233, 0.3762, 0.3432], ["Ge", 0.3609, 0.1611, 0.3404], ["Ge", 0.1342, 0.8752, 0.3366], ["Ge", 0.3683, 0.6261, 0.3386], ["Ge", 0.6533, 0.3567, 0.343], ["Ge", 0.8727, 0.1304, 0.3445], ["Ge", 0.6132, 0.8733, 0.3394], ["Ge", 0.8864, 0.628, 0.3379], ["Ge", 0.9987, 0.2509, 0.3043], ["Ge", 0.2619, 0.009, 0.3024], ["Ge", 0.0049, 0.7549, 0.3006], ["Ge", 0.2478, 0.496, 0.3026], ["Ge", 0.508, 0.2574, 0.3022], ["Ge", 0.7517, 0.9996, 0.3044], ["Ge", 0.4975, 0.7459, 0.3013], ["Ge", 0.7515, 0.4998, 0.3031], ["Ge", 0.125, 0.125, 0.2643], ["Ge", 0.375, 0.375, 0.2643], ["Ge", 0.125, 0.625, 0.2643], ["Ge", 0.375, 0.875, 0.2643], ["Ge", 0.625, 0.125, 0.2643], ["Ge", 0.875, 0.375, 0.2643], ["Ge", 0.625, 0.625, 0.2643], ["Ge", 0.875, 0.875, 0.2643], ["Ge", 0.0, 0.0, 0.2265], ["Ge", 0.25, 0.25, 0.2265], ["Ge", 0.0, 0.5, 0.2265], ["Ge", 0.25, 0.75, 0.2265], ["Ge", 0.5, 0.0, 0.2265], ["Ge", 0.75, 0.25, 0.2265], ["Ge", 0.5, 0.5, 0.2265], ["Ge", 0.75, 0.75, 0.2265], ["Ge", 0.125, 0.375, 0.1888], ["Ge", 0.375, 0.125, 0.1888], ["Ge", 0.125, 0.875, 0.1888], ["Ge", 0.375, 0.625, 0.1888], ["Ge", 0.625, 0.375, 0.1888], ["Ge", 0.875, 0.125, 0.1888], ["Ge", 0.625, 0.875, 0.1888], ["Ge", 0.875, 0.625, 0.1888], ["Ge", 0.0, 0.25, 0.151], ["Ge", 0.25, 0.0, 0.151], ["Ge", 0.0, 0.75, 0.151], ["Ge", 0.25, 0.5, 0.151], ["Ge", 0.5, 0.25, 0.151], ["Ge", 0.75, 0.0, 0.151], ["Ge", 0.5, 0.75, 0.151], ["Ge", 0.75, 0.5, 0.151], ["Ge", 0.125, 0.125, 0.1133], ["Ge", 0.375, 0.375, 0.1133], ["Ge", 0.125, 0.625, 0.1133], ["Ge", 0.375, 0.875, 0.1133], ["Ge", 0.625, 0.125, 0.1133], ["Ge", 0.875, 0.375, 0.1133], ["Ge", 0.625, 0.625, 0.1133], ["Ge", 0.875, 0.875, 0.1133], ["Ge", 0.9948, 0.0015, 0.0746], ["Ge", 0.2484, 0.2541, 0.0769], ["Ge", 0.9976, 0.4995, 0.0727], ["Ge", 0.2522, 0.7477, 0.077], ["Ge", 0.5079, 0.9964, 0.0768], ["Ge", 0.7562, 0.247, 0.0744], ["Ge", 0.5056, 0.4959, 0.0755], ["Ge", 0.7534, 0.7499, 0.0726], ["Ge", 0.1387, 0.3794, 0.0362], ["Ge", 0.3774, 0.1262, 0.0452], ["Ge", 0.1174, 0.8637, 0.0412], ["Ge", 0.3898, 0.6337, 0.0404], ["Ge", 0.6194, 0.3616, 0.0376], ["Ge", 0.8737, 0.121, 0.033], ["Ge", 0.6447, 0.8959, 0.036], ["Ge", 0.869, 0.6187, 0.0309], ["Ge", 0.0248, 0.2499, 0.9965], ["Ge", 0.2653, 0.981, 0.0128], ["Ge", 0.0384, 0.715, 0.9996], ["Ge", 0.2579, 0.5278, 0.0013], ["Ge", 0.4856, 0.2331, 0.9982], ["Ge", 0.72, 0.0407, 0.9867], ["Ge", 0.4881, 0.7895, 0.0052], ["Ge", 0.7163, 0.4967, 0.9944], ["O", 0.612, 0.3383, 0.8427], ["P", 0.4459, 0.5399, 0.8779], ["P", 0.634, 0.6118, 0.4288], ["O", 0.5302, 0.9736, 0.8552], ["O", 0.0171, 0.9496, 0.5062], ["P", 0.2139, 0.8123, 0.7672], ["P", 0.3596, 0.2442, 0.6399], ["O", 0.3261, 0.9161, 0.6411], ["O", 0.9328, 0.2934, 0.5457], ["O", 0.7353, 0.6123, 0.5052], ["P", 0.8659, 0.8309, 0.9551], ["O", 0.0794, 0.1508, 0.5714], ["O", 0.2158, 0.9107, 0.7361], ["O", 0.285, 0.2422, 0.4298], ["O", 0.9722, 0.9445, 0.8603], ["P", 0.8761, 0.9607, 0.8848], ["O", 0.7954, 0.0958, 0.4377], ["O", 0.048, 0.2713, 0.4249], ["O", 0.0735, 0.8293, 0.7698], ["O", 0.6756, 0.6098, 0.8038], ["P", 0.9475, 0.8416, 0.42], ["O", 0.1175, 0.2244, 0.956], ["Ga", 0.2871, 0.1353, 0.4651], ["O", 0.8252, 0.8671, 0.4021], ["O", 0.7767, 0.7426, 0.9654], ["P", 0.9812, 0.2494, 0.5816], ["O", 0.9979, 0.9425, 0.5852], ["P", 0.442, 0.4893, 0.746], ["O", 0.0642, 0.3607, 0.5928], ["O", 0.3397, 0.412, 0.7323], ["O", 0.1405, 0.4084, 0.5139], ["O", 0.154, 0.6257, 0.9828], ["O", 0.2294, 0.7668, 0.4769], ["O", 0.3006, 0.0151, 0.8524], ["O", 0.5181, 0.7823, 0.9569], ["O", 0.2652, 0.8807, 0.8017], ["O", 0.7496, 0.4028, 0.7926], ["O", 0.2594, 0.3179, 0.5645], ["O", 0.6578, 0.7856, 0.8395], ["O", 0.5032, 0.5604, 0.7198], ["O", 0.4579, 0.3181, 0.6303], ["O", 0.8589, 0.8597, 0.9132], ["P", 0.4871, 0.9914, 0.4528], ["O", 0.3518, 0.1248, 0.6174], ["P", 0.5603, 0.3703, 0.4378], ["O", 0.5136, 0.3518, 0.4759], ["O", 0.3529, 0.4201, 0.5127], ["O", 0.2873, 0.8249, 0.4138], ["P", 0.7874, 0.1805, 0.9201], ["O", 0.8611, 0.9493, 0.9751], ["O", 0.3382, 0.2034, 0.6783], ["P", 0.6057, 0.6589, 0.5042], ["O", 0.8019, 0.641, 0.5701], ["O", 0.8381, 0.3282, 0.4121], ["O", 0.0034, 0.8929, 0.7052], ["O", 0.8161, 0.2387, 0.8393], ["O", 0.655, 0.9594, 0.9472], ["O", 0.6077, 0.1306, 0.7974], ["O", 0.5723, 0.7588, 0.5254], ["P", 0.5511, 0.8886, 0.9342], ["O", 0.8669, 0.295, 0.9156], ["O", 0.784, 0.4702, 0.8478], ["O", 0.8771, 0.0811, 0.9054], ["O", 0.7986, 0.9524, 0.49], ["O", 0.6748, 0.1818, 0.9018], ["P", 0.2465, 0.3366, 0.5238], ["O", 0.9221, 0.3627, 0.4726], ["O", 0.1805, 0.0881, 0.8031], ["O", 0.7604, 0.4502, 0.9506], ["P", 0.8888, 0.4084, 0.9404], ["O", 0.7503, 0.6555, 0.4149], ["O", 0.9855, 0.4861, 0.4212], ["P", 0.2799, 0.858, 0.4547], ["O", 0.9406, 0.5669, 0.5196], ["O", 0.2129, 0.0364, 0.9708], ["P", 0.7297, 0.059, 0.4721], ["P", 0.4847, 0.4688, 0.9541], ["O", 0.6213, 0.9737, 0.4573], ["P", 0.2378, 0.1576, 0.9531], ["P", 0.1986, 0.3867, 0.5985], ["P", 0.4919, 0.4145, 0.514], ["O", 0.2724, 0.1379, 0.9147], ["O", 0.5574, 0.5945, 0.8582], ["O", 0.2155, 0.1724, 0.7425], ["Ga", 0.3365, 0.2555, 0.7232], ["O", 0.0092, 0.7435, 0.4019], ["O", 0.5494, 0.3577, 0.5433], ["P", 0.2732, 0.0098, 0.6209], ["O", 0.4705, 0.4755, 0.7838], ["P", 0.6288, 0.8944, 0.8638], ["P", 0.4894, 0.1573, 0.7854], ["P", 0.4831, 0.3007, 0.8476], ["P", 0.0926, 0.0249, 0.5903], ["O", 0.5754, 0.1136, 0.9886], ["P", 0.7909, 0.5303, 0.8084], ["O", 0.1592, 0.1041, 0.3834], ["O", 0.2275, 0.9884, 0.5802], ["O", 0.5096, 0.495, 0.9131], ["O", 0.4289, 0.2578, 0.8119], ["O", 0.2553, 0.2174, 0.5066], ["O", 0.4182, 0.4186, 0.8572], ["O", 0.6254, 0.2626, 0.4271], ["O", 0.2323, 0.9852, 0.4574], ["O", 0.5408, 0.6193, 0.4003], ["O", 0.6466, 0.0964, 0.3799], ["O", 0.044, 0.2495, 0.7817], ["O", 0.4661, 0.1985, 0.7481], ["O", 0.3441, 0.6139, 0.8822], ["O", 0.9263, 0.8077, 0.4599], ["O", 0.0421, 0.0457, 0.7532], ["O", 0.0112, 0.9609, 0.4183], ["O", 0.4232, 0.8756, 0.4643], ["O", 0.5208, 0.5478, 0.506], ["Ga", 0.3978, 0.0667, 0.8885], ["O", 0.3975, 0.0493, 0.7919], ["O", 0.4629, 0.4101, 0.4129], ["O", 0.8967, 0.5881, 0.797], ["O", 0.5159, 0.34, 0.9589], ["O", 0.5929, 0.684, 0.4616], ["O", 0.4457, 0.9638, 0.9238], ["O", 0.4616, 0.2125, 0.876], ["O", 0.7869, 0.1625, 0.9607], ["O", 0.6511, 0.4795, 0.4414], ["O", 0.9319, 0.3616, 0.9777], ["O", 0.1401, 0.0531, 0.6304], ["O", 0.875, 0.7789, 0.522], ["P", 0.9496, 0.3601, 0.4332], ["O", 0.6024, 0.8256, 0.8994], ["O", 0.9039, 0.2091, 0.6094], ["P", 0.2861, 0.0105, 0.813], ["O", 0.2317, 0.3014, 0.6296], ["P", 0.8432, 0.6466, 0.5339], ["O", 0.3548, 0.4976, 0.9614], ["O", 0.2661, 0.6978, 0.7627], ["O", 0.5678, 0.549, 0.9757], ["O", 0.7476, 0.9605, 0.866], ["O", 0.4547, 0.0049, 0.4137], ["P", 0.0711, 0.9218, 0.7363], ["Ga", 0.9774, 0.4105, 0.5161], ["O", 0.4746, 0.7213, 0.8062], ["O", 0.3625, 0.8749, 0.9963], ["O", 0.1735, 0.5988, 0.3905], ["O", 0.4446, 0.0956, 0.4742], ["P", 0.9159, 0.88, 0.4965], ["O", 0.3312, 0.2278, 0.9736], ["O", 0.9641, 0.4942, 0.9232], ["P", 0.5779, 0.6788, 0.8242], ["P", 0.7487, 0.3424, 0.8314], ["P", 0.1161, 0.1543, 0.7688], ["O", 0.2294, 0.5094, 0.6002], ["O", 0.6922, 0.1496, 0.4966], ["O", 0.9956, 0.7863, 0.9589]]}, "structure_after_r2scan": {"lattice_angstrom": [[11.361, 0.0, 0.0], [0.0, 11.361, 0.0], [0.0, 0.0, 37.617]], "sites_fractional": [["Ge", 0.0263, 0.0222, 0.3724], ["Ge", 0.1581, 0.2576, 0.3961], ["Ge", 0.0231, 0.5407, 0.3771], ["Ge", 0.2232, 0.7404, 0.3771], ["Ge", 0.4973, 0.0413, 0.3657], ["Ge", 0.7317, 0.2134, 0.3912], ["Ge", 0.4873, 0.4977, 0.3685], ["Ge", 0.7489, 0.7583, 0.3725], ["Ge", 0.1117, 0.3791, 0.343], ["Ge", 0.3503, 0.1669, 0.3392], ["Ge", 0.128, 0.8786, 0.3368], ["Ge", 0.3585, 0.6308, 0.3378], ["Ge", 0.639, 0.363, 0.3431], ["Ge", 0.867, 0.1302, 0.3444], ["Ge", 0.6044, 0.8745, 0.3386], ["Ge", 0.8788, 0.6327, 0.3377], ["Ge", 0.9946, 0.2475, 0.3038], ["Ge", 0.2597, 0.0086, 0.3019], ["Ge", 0.0034, 0.7546, 0.3002], ["Ge", 0.2434, 0.4932, 0.3024], ["Ge", 0.5035, 0.2539, 0.3014], ["Ge", 0.7498, 0.9979, 0.304], ["Ge", 0.4951, 0.7435, 0.3004], ["Ge", 0.7492, 0.4982, 0.3029], ["Ge", 0.125, 0.125, 0.2643], ["Ge", 0.375, 0.375, 0.2643], ["Ge", 0.125, 0.625, 0.2643], ["Ge", 0.375, 0.875, 0.2643], ["Ge", 0.625, 0.125, 0.2643], ["Ge", 0.875, 0.375, 0.2643], ["Ge", 0.625, 0.625, 0.2643], ["Ge", 0.875, 0.875, 0.2643], ["Ge", 0.0, 0.0, 0.2265], ["Ge", 0.25, 0.25, 0.2265], ["Ge", 0.0, 0.5, 0.2265], ["Ge", 0.25, 0.75, 0.2265], ["Ge", 0.5, 0.0, 0.2265], ["Ge", 0.75, 0.25, 0.2265], ["Ge", 0.5, 0.5, 0.2265], ["Ge", 0.75, 0.75, 0.2265], ["Ge", 0.125, 0.375, 0.1888], ["Ge", 0.375, 0.125, 0.1888], ["Ge", 0.125, 0.875, 0.1888], ["Ge", 0.375, 0.625, 0.1888], ["Ge", 0.625, 0.375, 0.1888], ["Ge", 0.875, 0.125, 0.1888], ["Ge", 0.625, 0.875, 0.1888], ["Ge", 0.875, 0.625, 0.1888], ["Ge", 0.0, 0.25, 0.151], ["Ge", 0.25, 0.0, 0.151], ["Ge", 0.0, 0.75, 0.151], ["Ge", 0.25, 0.5, 0.151], ["Ge", 0.5, 0.25, 0.151], ["Ge", 0.75, 0.0, 0.151], ["Ge", 0.5, 0.75, 0.151], ["Ge", 0.75, 0.5, 0.151], ["Ge", 0.125, 0.125, 0.1133], ["Ge", 0.375, 0.375, 0.1133], ["Ge", 0.125, 0.625, 0.1133], ["Ge", 0.375, 0.875, 0.1133], ["Ge", 0.625, 0.125, 0.1133], ["Ge", 0.875, 0.375, 0.1133], ["Ge", 0.625, 0.625, 0.1133], ["Ge", 0.875, 0.875, 0.1133], ["Ge", 0.9944, 0.9998, 0.0752], ["Ge", 0.245, 0.2556, 0.0766], ["Ge", 0.9954, 0.4982, 0.0727], ["Ge", 0.2509, 0.7481, 0.0769], ["Ge", 0.501, 0.001, 0.0756], ["Ge", 0.7591, 0.2457, 0.0757], ["Ge", 0.5037, 0.4992, 0.0757], ["Ge", 0.7504, 0.7507, 0.0728], ["Ge", 0.1283, 0.3729, 0.035], ["Ge", 0.3679, 0.1305, 0.0415], ["Ge", 0.1143, 0.8624, 0.0407], ["Ge", 0.3829, 0.6308, 0.039], ["Ge", 0.6316, 0.3706, 0.0401], ["Ge", 0.8668, 0.1137, 0.0348], ["Ge", 0.6333, 0.8876, 0.0357], ["Ge", 0.8661, 0.6197, 0.0315], ["Ge", 0.9993, 0.2447, 0.9995], ["Ge", 0.2571, 0.9806, 0.0112], ["Ge", 0.032, 0.7138, 0.9991], ["Ge", 0.2463, 0.5219, 0.0028], ["Ge", 0.5107, 0.2363, 0.0064], ["Ge", 0.7203, 0.0255, 0.9901], ["Ge", 0.4774, 0.7865, 0.0029], ["Ge", 0.7141, 0.5012, 0.9938], ["O", 0.5902, 0.3247, 0.8451], ["P", 0.4372, 0.5287, 0.8819], ["P", 0.6209, 0.616, 0.4279], ["O", 0.5296, 0.9494, 0.8442], ["O", 0.996, 0.937, 0.5104], ["P", 0.1907, 0.8107, 0.7713], ["P", 0.3095, 0.2521, 0.6439], ["O", 0.2423, 0.9259, 0.643], ["O", 0.8924, 0.346, 0.5489], ["O", 0.7001, 0.6053, 0.5112], ["P", 0.8543, 0.8148, 0.954], ["O", 0.0287, 0.197, 0.5758], ["O", 0.2074, 0.8974, 0.7375], ["O", 0.2556, 0.2554, 0.4317], ["O", 0.9697, 0.9324, 0.8621], ["P", 0.8663, 0.9491, 0.8838], ["O", 0.7781, 0.1163, 0.4317], ["O", 0.0155, 0.2682, 0.4211], ["O", 0.0538, 0.8496, 0.7724], ["O", 0.6512, 0.5792, 0.8041], ["P", 0.9362, 0.845, 0.4188], ["O", 0.0639, 0.1978, 0.9572], ["Ga", 0.2701, 0.1393, 0.464], ["O", 0.8131, 0.8682, 0.4012], ["O", 0.7644, 0.7253, 0.9628], ["P", 0.9463, 0.3106, 0.5848], ["O", 0.9188, 0.0013, 0.5866], ["P", 0.4065, 0.5152, 0.7447], ["O", 0.0482, 0.411, 0.5893], ["O", 0.3216, 0.4389, 0.7222], ["O", 0.1129, 0.405, 0.5113], ["O", 0.1463, 0.6218, 0.9835], ["O", 0.2271, 0.7712, 0.4783], ["O", 0.2926, 0.0195, 0.8526], ["O", 0.503, 0.78, 0.954], ["O", 0.253, 0.8792, 0.8039], ["O", 0.7125, 0.3699, 0.7899], ["O", 0.2317, 0.3243, 0.5633], ["O", 0.6561, 0.7567, 0.8406], ["O", 0.4476, 0.6233, 0.7283], ["O", 0.4225, 0.3069, 0.638], ["O", 0.8433, 0.8515, 0.9129], ["P", 0.4744, 0.0016, 0.449], ["O", 0.2917, 0.1327, 0.622], ["P", 0.5342, 0.3762, 0.4358], ["O", 0.483, 0.3589, 0.4736], ["O", 0.3244, 0.4275, 0.5113], ["O", 0.2743, 0.8264, 0.4141], ["P", 0.7741, 0.1663, 0.9209], ["O", 0.852, 0.928, 0.9763], ["O", 0.2679, 0.2206, 0.6818], ["P", 0.5788, 0.6648, 0.5036], ["O", 0.8124, 0.6498, 0.5695], ["O", 0.8136, 0.3473, 0.4092], ["O", 0.9978, 0.8915, 0.7049], ["O", 0.7832, 0.2059, 0.8374], ["O", 0.6407, 0.9547, 0.9485], ["O", 0.5812, 0.1419, 0.7932], ["O", 0.5424, 0.7673, 0.523], ["P", 0.5399, 0.8886, 0.9324], ["O", 0.8484, 0.2853, 0.9167], ["O", 0.7742, 0.4387, 0.8427], ["O", 0.8622, 0.072, 0.9028], ["O", 0.7942, 0.9725, 0.4824], ["O", 0.6584, 0.1697, 0.9043], ["P", 0.2217, 0.3396, 0.5222], ["O", 0.9004, 0.3653, 0.4703], ["O", 0.1566, 0.0783, 0.8042], ["O", 0.7477, 0.4504, 0.9495], ["P", 0.8737, 0.3963, 0.9419], ["O", 0.7387, 0.651, 0.4127], ["O", 0.976, 0.4889, 0.4208], ["P", 0.271, 0.8621, 0.4547], ["O", 0.9152, 0.587, 0.5108], ["O", 0.1908, 0.0264, 0.9701], ["P", 0.7172, 0.0766, 0.4661], ["P", 0.4712, 0.4555, 0.9573], ["O", 0.6089, 0.987, 0.4533], ["P", 0.1959, 0.1558, 0.9557], ["P", 0.1851, 0.4108, 0.5954], ["P", 0.4637, 0.4256, 0.511], ["O", 0.2324, 0.1432, 0.9163], ["O", 0.5528, 0.5748, 0.8626], ["O", 0.1897, 0.2257, 0.7559], ["Ga", 0.301, 0.2809, 0.7252], ["O", 0.9989, 0.7481, 0.4007], ["O", 0.5256, 0.376, 0.5407], ["P", 0.2001, 0.0273, 0.6239], ["O", 0.439, 0.4619, 0.7788], ["P", 0.6225, 0.8784, 0.8596], ["P", 0.46, 0.1662, 0.7839], ["P", 0.4595, 0.2935, 0.8497], ["P", 0.0236, 0.0689, 0.5932], ["O", 0.5828, 0.1099, 0.9934], ["P", 0.7646, 0.4965, 0.8033], ["O", 0.1494, 0.1078, 0.3838], ["O", 0.1528, 0.0157, 0.5831], ["O", 0.4965, 0.4694, 0.9158], ["O", 0.4012, 0.2545, 0.8144], ["O", 0.2396, 0.2195, 0.5065], ["O", 0.4001, 0.4143, 0.8589], ["O", 0.5966, 0.2696, 0.4237], ["O", 0.2186, 0.9878, 0.4571], ["O", 0.5262, 0.6291, 0.3998], ["O", 0.6356, 0.0978, 0.3766], ["O", 0.9927, 0.2218, 0.7892], ["O", 0.4291, 0.214, 0.7479], ["O", 0.3421, 0.6101, 0.8877], ["O", 0.9158, 0.811, 0.4587], ["O", 0.0509, 0.0591, 0.746], ["O", 0.9974, 0.9653, 0.4178], ["O", 0.4143, 0.8857, 0.4624], ["O", 0.4871, 0.5588, 0.5007], ["Ga", 0.3578, 0.0747, 0.8943], ["O", 0.3717, 0.0545, 0.7895], ["O", 0.4378, 0.4218, 0.411], ["O", 0.8652, 0.5493, 0.7866], ["O", 0.4957, 0.3258, 0.9642], ["O", 0.5904, 0.6922, 0.4608], ["O", 0.4362, 0.9655, 0.9206], ["O", 0.4384, 0.2071, 0.8787], ["O", 0.7852, 0.1423, 0.9608], ["O", 0.6267, 0.4839, 0.4409], ["O", 0.8987, 0.3508, 0.9809], ["O", 0.0729, 0.0852, 0.6338], ["O", 0.8225, 0.7885, 0.5159], ["P", 0.9267, 0.3655, 0.4308], ["O", 0.5922, 0.8268, 0.8977], ["O", 0.8733, 0.2929, 0.6157], ["P", 0.27, 0.0112, 0.8138], ["O", 0.1983, 0.3271, 0.6284], ["P", 0.8211, 0.6565, 0.5314], ["O", 0.343, 0.4902, 0.9633], ["O", 0.2225, 0.6883, 0.7705], ["O", 0.5559, 0.5378, 0.9775], ["O", 0.7446, 0.9409, 0.8622], ["O", 0.4408, 0.0074, 0.41], ["P", 0.065, 0.9261, 0.7355], ["Ga", 0.9513, 0.4297, 0.5121], ["O", 0.459, 0.6979, 0.8121], ["O", 0.3591, 0.881, 0.9941], ["O", 0.1629, 0.6003, 0.3883], ["O", 0.4305, 0.1076, 0.4693], ["P", 0.893, 0.885, 0.4945], ["O", 0.2718, 0.234, 0.9776], ["O", 0.9618, 0.4736, 0.9266], ["P", 0.5673, 0.6563, 0.8275], ["P", 0.7218, 0.3127, 0.8291], ["P", 0.0905, 0.1598, 0.7736], ["O", 0.2402, 0.5249, 0.5949], ["O", 0.6792, 0.1624, 0.4921], ["O", 0.9845, 0.7707, 0.9568]]}, "definitions": "The barrier for holes is the channel's valence edge less the insulator's, and that for electrons is the insulator's conduction edge less the channel's. By our own rule, the glass's valence edge passes over one filled level for every 20 anions, which in oxides usually puts it 0.2 to 0.7 eV under the highest, and with nitrogen can put it further. Its conduction edge passes over up to as many empty levels that are spread over fewer than ten atoms.", "notes_on_the_results": {"why_null": "Most of this design's stacks have no gap, so charge can cross their interfaces and pin the line-up. The mean barriers are left null, as are those of each stack with no gap."}, "run_times": ["r²SCAN and HSE06 on the channel's crystal in our DFT code (8 atoms): 44 s on 16 vCPUs (Intel Xeon).", "melt, quench and vibrations of the glass with PET-MAD, 6 runs (109 atoms): 1,324 to 4,031 s each on 4 vCPUs (AMD EPYC, Intel Xeon).", "r²SCAN relaxation of the glass in our DFT code, 6 runs (109 atoms): 533 to 1,363 s each on 16 vCPUs (AMD EPYC, Intel Xeon).", "levels of the glass in our DFT code, once with HSE06 and twice with dielectric-dependent PBE0, 6 runs (109 atoms): 267 to 585 s each on 16 vCPUs (AMD EPYC, Intel Xeon).", "melt and quench of the insulator on the channel with PET-MAD, 10 runs (240 atoms): 1,392 to 3,915 s each on 16 vCPUs (AMD EPYC).", "r²SCAN relaxation of the stack in our DFT code, 10 runs (240 atoms): 289 to 1,195 s each on 16 vCPUs (AMD EPYC, Intel Xeon)."]}